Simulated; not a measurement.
{"formula": "YMgTl", "space_group": "P-62m", "property": "surface energy and work function", "of": {"face": "(0 0 0 1)", "terminations": ["Y3Tl, with Mg3Tl2 at 2.31 Å beneath it as cut", "Mg3Tl2, with Y3Tl at 2.32 Å beneath it as cut"]}, "method": {"name": "r²SCAN on a slab", "program": "dft", "known_error": "In our r²SCAN tests, work functions were 0.2 eV too low on average and up to 0.7 (37 faces of 16 crystals), and five elements' mean surface energies within 21% of measurement; compounds' are untested."}, "notes": ["The surface stress is rough: in our test on one face of a metal, it went from 0.8 to 1.9 N/m with the mesh and the thickness.", "The cut breaks 18.3 Y–Mg (3.39 to 3.64 Å), 12.2 Y–Tl (3.22 Å) and 6.1 Mg–Tl (2.95 Å) bonds per nm², for the two new faces together.", "The slab's two sides differ, so its energy and stress are their means, and any pair of numbers is in the order of the terminations.", "The slab is bare and stoichiometric. A learned potential (PET-OMat) chose its cut and starting positions, from which r²SCAN relaxed it, with its middle held. A reconstruction may have been missed, and no other thickness was tried.", "The values leave out spin–orbit coupling."], "values": {"mean_surface_energy_J_per_m2": 1.28, "work_function_eV": [3.53, 3.91], "mean_tensile_surface_stress_averaged_over_directions_N_per_m": 0.4, "outer_atoms_move_out_from_slab_middle_A": [{"Y": -0.11, "Tl": 0.3}, {"Mg": 0.01, "Tl": -0.16}]}, "structure": {"cell": {"a": 7.539, "c": 4.63}, "sites": [["Y", "3f", 0.429, 0, 0], ["Mg", "3g", 0.7571, 0, 0.5], ["Tl", "1a", 0, 0, 0], ["Tl", "2d", "1/3", "2/3", 0.5]], "relaxed_in": "r²SCAN", "starting_structure": "a measured one from the Crystallography Open Database", "slab": {"atoms": 27, "thickness_A": 13.9, "surface_cell": {"a": 7.54, "b": 7.54, "gamma": 120.0}}}, "ground_state": {"method": "r²SCAN", "program": "dft", "energy_above_hull_meV_per_atom": 0, "magnetic_order": "none"}, "run_times": {"this_property": ["The learned potential PET-OMat, first guess at the structure, which DFT may not use (9 atoms): 9 s on 4 vCPUs (AMD EPYC).", "The learned potential PET-OMat, screening and relaxations of candidate slabs, 3 runs (at most 112 atoms): from 21 s (1 face) to 2.9 min (11 faces) on 16 vCPUs (Intel Xeon), summing to 3.9 min.", "r²SCAN relaxation in a fixed cell, 5 runs (cell with vacuum): from 25 s (18 atoms, 40 k-points, 5 steps) to 5.7 min (72 atoms, 15 k-points, 7 steps) on 16 vCPUs (AMD EPYC), summing to 8.4 min.", "r²SCAN single point, 6 runs: from 22 s (27 atoms, 64 k-points, cell with vacuum) to 3.0 min (72 atoms, 28 k-points, cell with vacuum) on 16 vCPUs (AMD EPYC), summing to 7.0 min.", "r²SCAN single point, 3 runs (9 atoms): from 38 s (896 k-points) to 2.4 min (1,127 k-points) on 4 vCPUs (AMD EPYC), summing to 4.3 min.", "Together these used 5.4 vCPU-hours.", "These runs were for 5 cuts of its faces together."]}}